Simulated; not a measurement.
{"formula": "K2CeAu2Se4", "space_group": "C2/m", "property": "magnetic ground state among collinear orders", "method": {"name": "r²SCAN+rVV10", "program": "dft", "known_error": "On compounds of Ce, Yb and the actinides in our tests, it told rightly whether a magnet has a net moment or is an antiferromagnet in 29 of 41, and gave moments to 30 of 43 that have no magnetic order. Its competing phases and elements may have used any of our builds. Put on one zero, their energies agreed within 0.13 meV per atom in nine of ten, but about one magnetic run in fifty ended in another state."}, "notes": ["The values leave out spin–orbit coupling.", "r²SCAN leaves the 4f electron of trivalent Ce at the Fermi level, which can make an insulator a metal. A partly filled 4f shell has several states in r²SCAN, and a calculation can end in one that is up to 0.1 eV per atom above the lowest.", "The ground state's two gaps alone don't show whether spin–orbit coupling has inverted the bands."], "caution": "Some of these results are doubtful; see the notes after them.", "structure": {"cell": {"a": 15.108, "b": 4.184, "c": 7.909, "beta": 110.16}, "sites": [["K", "4i", 0.1334, 0, 0.5776], ["Ce", "2a", 0, 0, 0], ["Au", "4i", 0.3232, 0, 0.007], ["Se", "4i", 0.1979, 0, 0.2103], ["Se", "4i", 0.4895, 0, 0.2483]], "relaxed_in": "r²SCAN+rVV10", "starting_structure": "a calculated one from the Alexandria database"}, "values": {"magnetic_order": "none", "kind_of_order_is_decided_in_this_method": true, "net_moment_μB_per_formula_unit": 0.0}, "ground_state": {"method": "r²SCAN+rVV10", "program": "dft", "energy_above_hull_meV_per_atom": 57}, "notes_on_the_results": {"notes": ["No lower state came from starting with parallel or opposed spins. The first, coarse run had moments, which died in the relaxation.", "In r²SCAN+rVV10, a gap as narrow as this crystal's is often half the real one, or less.", "Its Ce comes out tetravalent, with no moment, which is doubtful in a compound without N, O, F or Cl: in our tests Ce was trivalent in all 30 such compounds that had a gap and a measured structure, though most of their formulas ask for that. So the real crystal, if it exists, may have moments on Ce, and then a narrower gap or none, whatever the method's usual error."]}}